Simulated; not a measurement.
{"formula": "PbSe", "space_group": "Fm-3m", "property": "a dopant's or impurity's charge states, levels and formation energy", "of": {"defect": "Ba on Pb's site"}, "series": ["Guests on Pb's site in PbSe (Fm-3m)", "Ba on Pb's site in different crystals"], "results": {"r²SCAN+rVV10": {"method": {"name": "r²SCAN+rVV10 supercell at one k-point, searched from several starting structures in PBEsol, corrected for its size, and set against HSE06's band edges, with the energies of the states that are stable or nearly so from a larger supercell of 128 atoms at four k-points", "program": "VASP 6.6.1 for the supercells and the alignment of the band edges, and our DFT code for the host's permittivities, gap in HSE06 and competing phases, with our own scripts for the search, the relaxations and the size correction", "known_error": "As it's run here, against 16 measured levels of s and p elements on a site (12 in Si or Ge), this method was 0.09 eV off on average, or 7% of the gap (34% at worst), where guessing mid-gap is 31% off. That passed our mark. It gave no value for 2 more. For impurities of all sorts it missed our pass mark in Ge, since it lacked over a fifth of the levels and it often mistook the change from one guest to another: 29 levels were 24% of the gap off on average, and mostly too high. The tests of the method as it's run here weren't blind: the calculation, and our rules for which values count, were refined after results on those cases had been seen, though nothing was fitted to them. Formation energies were checked only for 8 interstitial 3d metals in Si, and were 0.43 eV (16%) from measured ones on average, and mostly too low.", "formation_energies": "They are VASP's, all lowered by 0.03 eV, which is our DFT code's difference from it on single points at a charge of 0, each with its own elements. That is because VASP's PAW files here are lighter."}, "values": {"host_band_gap_in_HSE06_eV": 0.72, "stable_charges": [0], "transition_levels": [], "formation_energy_with_fermi_level_at_valence_band_top_eV": {"0": 0.17}, "formation_energy_with_fermi_level_in_mid_gap_eV": 0.17, "growth_for_these_energies": {"favours_the_defect": "most", "chemical_potentials_from_elements_at_0_K_eV": {"Ba": -3.44, "Pb": 0.0}, "in_equilibrium_with": ["solid BaSe from the Materials Project"]}}, "bader_charges": {"method": "Bader's partition of r²SCAN+rVV10's density in our DFT code, on VASP's structures and spins, in units of e. They are usually much smaller than formal charges.", "by_the_cell's_charge": {"0": {"guest": 1.4, "atom_that_it_replaces": 0.96, "nearest_neighbours": [{"element": "Se", "count": 6, "mean_charge": -1.02, "in_the_perfect_crystal": -0.96}]}}}, "second_code": {"method": "Our DFT code repeated the stable states in r²SCAN+rVV10 as single points on VASP's structures and spins, with its own PAW files and its own energies of the elements. It then searched each for a lower electronic state, with the spin free and the atoms held. The structures, the band edges, any change in a larger supercell and any hydrogen-like estimate are taken from the first calculation, so those aren't checked.", "formation_energy_from_the_elements_in_mid_gap": {"VASP_eV": -3.24, "dft_eV": -3.27, "difference_as_percent": -0.8}, "search_by_charge": {"0": "It found no state more than 0.05 eV lower."}}}, "HSE06": {"method": {"name": "HSE06 supercell at one k-point, with the atoms relaxed from where r²SCAN+rVV10 left them after a search in PBEsol, and corrected for its size, with r²SCAN+rVV10's changes of energy in a larger supercell of 128 atoms at four k-points", "program": "Our DFT code, after the semilocal runs in VASP 6.6.1, with our own scripts for the search, the relaxations and the size correction", "known_error": "As it's run here, against 18 measured levels of s and p elements on a site (13 in Si or Ge), this method was 0.08 eV off on average, or 9% of the gap (36% at worst), and mostly too high, where guessing mid-gap is 32% off. That passed our mark. For impurities of all sorts it missed our pass mark in Ge, since it lacked over a fifth of the levels and it often mistook the change from one guest to another: 30 levels were 24% of the gap off on average, and mostly too high. The tests of the method as it's run here weren't blind: the calculation, and our rules for which values count, were refined after results on those cases had been seen, though nothing was fitted to them."}, "values": {"host_band_gap_eV": 0.72, "stable_charges": [0], "transition_levels": []}}, "DD-RSH-CAM": {"method": {"name": "DD-RSH-CAM supercell at one k-point, with the atoms relaxed from where r²SCAN+rVV10 left them after a search in PBEsol, and corrected for its size, with r²SCAN+rVV10's changes of energy in a larger supercell of 128 atoms at four k-points", "program": "Our DFT code, after the semilocal runs in VASP 6.6.1, with our own scripts for the search, the relaxations and the size correction", "known_error": "As it's run here, against 16 measured levels of s and p elements on a site (13 in Si or Ge), this method was 0.10 eV off on average, or 10% of the gap (42% at worst), and mostly too high, where guessing mid-gap is 31% off. That passed our mark. It gave no value for 2 more. For impurities of all sorts it missed our pass mark in Ge, since it lacked over a fifth of the levels and it often mistook the change from one guest to another: 30 levels were 23% of the gap off on average, and mostly too high. The tests of the method as it's run here weren't blind: the calculation, and our rules for which values count, were refined after results on those cases had been seen, though nothing was fitted to them."}, "values": {"host_band_gap_eV": 0.54, "stable_charges": [0], "transition_levels": []}}}, "agreement": "The functionals r²SCAN+rVV10, HSE06 and DD-RSH-CAM agree that this defect stays neutral, with no donor or acceptor level. These results aren't independent: the hybrids start from r²SCAN+rVV10's structures and spins, or from each other's, and try no other charge, and r²SCAN+rVV10 takes HSE06's band edges.", "formation_energy_from_the_elements_in_mid_gap": {"about": "The guest comes from its element at 0 K, and any atom that it replaces returns to its own, so no compound limits their chemical potentials. The Fermi level is in the middle of HSE06's gap, and each method has its own lowest charge there. The elements have r²SCAN's structures and magnetic orders in each method, but for weak moments and moves worth under 0.05 eV, and any change that r²SCAN found in a larger supercell is added in each. Unless it's noted otherwise, the r²SCAN and rev-vdW-DF2 values are VASP's, shifted by our DFT code's difference from it on single points in r²SCAN. The HSE06 value comes from the same code and supercells as its levels, with no dispersion forces. The rev-vdW-DF2 value comes from single points in VASP on r²SCAN's structures and spins, at each charge within 0.5 eV of the lowest in r²SCAN. HSE06's and rev-vdW-DF2's formation energies haven't been checked against measurements.", "r²SCAN+rVV10": {"program": "VASP, shifted towards our DFT code", "charge": 0, "energy_eV": -3.27}, "HSE06": {"program": "our DFT code", "charge": 0, "energy_eV": -3.15, "by_charge_with_fermi_level_at_valence_band_top_eV": {"0": -3.15}}, "rev-vdW-DF2": {"program": "VASP, shifted towards our DFT code", "charge": 0, "energy_eV": -2.99}, "agreement": {"on_the_sign": "they agree", "spread_eV": 0.28, "spread_as_percent_of_the_mean_size": 9}}, "explaining_quantities": {"about": "These are for the first supercell, and the charges that came out stable, except those whose energy is only an estimate. Each functional relaxes from the last one's structure, and stops once it's predicted to gain under 8 meV more (16 in r²SCAN, after its first step), so distances may be a few hundredths of an Å off its own minimum, or still the last one's. One k-point can split bonds that should be equal, by as much as 6% for a soft centre in a narrow gap, and so a splitting of that size doesn't show a real distortion. A guest's move off its site may be false too. Orbitals are Kohn–Sham ones at the supercell's one k-point, which misses the band edges, and count from that functional's own valence-band top with no correction for the cell's charge, so they aren't transition levels. The nearest atoms needn't all be bonded.", "host_band_edges_on_r²SCAN+rVV10's_structure_with_the_mean_potentials_aligned": {"r²SCAN+rVV10": {"valence_band_top_eV": 0.0, "conduction_band_bottom_eV": 0.57}, "HSE06": {"valence_band_top_eV": -0.12, "conduction_band_bottom_eV": 0.6}}, "host_static_permittivity_in_r²SCAN_principal_values": [215.4, 215.4, 215.4], "r²SCAN+rVV10": {"moments_and_shares": "within VASP's atomic spheres", "nearest_atoms_of_the_replaced_atom_Å": {"Se": [3.07, 3.07, 3.07, 3.07, 3.07, 3.07]}, "by_charge": {"0": {"no_atom_moved_in_this_functional": true, "nearest_atoms_Å": {"Se": [3.17, 3.17, 3.17, 3.17, 3.17, 3.18]}, "guest_off_its_site_Å": 0.01, "largest_move_of_a_host_atom_Å": 0.1, "the_cell's_moment_μB": 0, "highest_filled_orbital": {"eV": -0.34, "percent_on_the_guest": 0}, "lowest_empty_orbital": {"eV": 0.93, "percent_on_the_guest": 0}}}}, "HSE06": {"moments_and_shares": "Hirshfeld's and Voronoi's, in our DFT code", "nearest_atoms_of_the_replaced_atom_Å": {"Se": [3.07, 3.07, 3.07, 3.07, 3.07, 3.07]}, "by_charge": {"0": {"no_atom_moved_in_this_functional": true, "nearest_atoms_Å": {"Se": [3.17, 3.17, 3.17, 3.17, 3.17, 3.18]}, "guest_off_its_site_Å": 0.01, "largest_move_of_a_host_atom_Å": 0.1, "the_cell's_moment_μB": 0, "highest_filled_orbital": {"eV": -0.39, "percent_on_the_guest": 1}, "lowest_empty_orbital": {"eV": 1.11, "percent_on_the_guest": 0}}}}, "DD-RSH-CAM": {"moments_and_shares": "Hirshfeld's and Voronoi's, in our DFT code", "nearest_atoms_of_the_replaced_atom_Å": {"Se": [3.07, 3.07, 3.07, 3.07, 3.07, 3.07]}, "by_charge": {"0": {"no_atom_moved_in_this_functional": true, "nearest_atoms_Å": {"Se": [3.17, 3.17, 3.17, 3.17, 3.17, 3.18]}, "guest_off_its_site_Å": 0.01, "largest_move_of_a_host_atom_Å": 0.1, "the_cell's_moment_μB": 0, "highest_filled_orbital": {"eV": -0.41, "percent_on_the_guest": 1}, "lowest_empty_orbital": {"eV": 0.93, "percent_on_the_guest": 0}}}}}, "structure": {"host": {"relaxed_in": "r²SCAN+rVV10", "relaxed_by": "our DFT code", "cell": {"a": 6.141}, "sites": [["Pb", "4a", 0, 0, 0], ["Se", "4b", 0.5, 0.5, 0.5]], "starting_structure": "a measured one from the Crystallography Open Database"}, "defect_in_r²SCAN+rVV10": {"supercell_vectors_Å": [[9.211, 0.0, -9.211], [0.0, 9.211, -9.211], [9.211, 9.211, 0.0]], "the_16_nearest_atoms_from_the_guest_by_charge_Å": {"0": [["Se", 3.17, 0.0, -0.02], ["Se", 0.02, 0.0, -3.17], ["Se", -0.02, 0.0, 3.17], ["Se", 0.0, -3.17, 0.0], ["Se", 0.0, 3.17, 0.0], ["Se", -3.18, 0.0, 0.02], ["Pb", 3.08, 0.0, -3.09], ["Pb", 3.08, 3.09, -0.01], ["Pb", 3.08, -3.09, -0.01], ["Pb", -0.01, 3.09, 3.08], ["Pb", -3.09, -3.09, 0.0], ["Pb", -0.01, -3.09, 3.08], ["Pb", -3.09, 0.0, 3.08], ["Pb", 0.0, 3.09, -3.08], ["Pb", 0.0, -3.09, -3.09], ["Pb", 3.09, 0.0, 3.09]]}}}, "notes": {"on all the methods": ["Charges from +2 to −2 were calculated, in a supercell of 54 atoms whose images lie 13.0 Å apart. There, at one mean-value k-point, away from Γ, VASP relaxed 20 defect structures with PBEsol, and then, with r²SCAN+rVV10, the best at each charge that the defect held. A relaxation stops, often at its first step in the second functional, once it is predicted to gain under 4 meV more in the first or 8 meV in the second (16 after its first step), and that gain is counted. One that runs out of steps may have up to 50 meV left. The size correction (after Kumagai and Oba) uses a static permittivity of over 200. Of the structures in PBEsol, 4 began from random distortions, at a charge of 0. Where PBEsol left other forms near the best there, the lowest few were relaxed in r²SCAN+rVV10 too. That stage found no clearly lower state that is counted.", "At a charge of 0, it has 6 Se at 3.17 Å, where Pb had 6 Se at 3.07 Å.", "An electron that might trap itself beside it wasn't sought.", "Only the nearest neighbours are listed, so longer bonds may be left out.", "Every value leaves out spin–orbit coupling, which in r²SCAN+rVV10 narrows the host's gap by 0.54 eV (95%).", "The host was relaxed with its symmetry kept. On a coarser k-mesh that both codes took, VASP's gap with the supercell's PAW files differs from our DFT code's in HSE06 by +0.020 eV (+2.7%), and in DD-RSH-CAM by +0.061 eV (+11.4%). The conduction-band bottom is set by our DFT code's gap, so depths below it from VASP's cells would change by as much against VASP's own.", "DD-RSH-CAM's share of exact exchange comes from the electronic permittivity in r²SCAN, and wasn't made self-consistent. Fitted to the screening in the random-phase approximation on r²SCAN's bands, its inverse range is 1.19 Å⁻¹.", "Spin–orbit coupling closes the host's gap in r²SCAN, or nearly does, and may invert its bands, so that gap's change may understate how far the edges move.", "The search can still miss a lower structure. In 91 settled defects of a random sample, twelve further random starting structures at each charge that they held lowered the least energy at some Fermi level by over 0.1 eV in 11, in r²SCAN's first supercell. The median of those falls was 0.4 eV (17% of the gap), and the largest 1.9 eV. Counting unstable charges too, 27 of 424 states fell by over 0.1 eV. This record's values include no such further random structures.", "To scale any error here, 0.1 eV is 14% of this crystal's gap in HSE06. The tests and other runs of ours that the methods' notes cite mostly used earlier builds of the programs."], "on r²SCAN+rVV10": ["Aligned by the mean electrostatic potential, HSE06's valence-band top lies 0.12 eV below r²SCAN+rVV10's, and its conduction-band bottom 0.03 eV above r²SCAN+rVV10's, whose gap is 0.57 eV with the supercell's settings. Unless it is said below, a deep level stays put while those edges move, so its depth changes by that edge's shift.", "With r²SCAN+rVV10, VASP also relaxed the states that are stable or nearly so in a larger supercell, of 128 atoms whose images lie 17.4 Å apart, and corrected them likewise. That changed their energies by +0.16 eV at 0. In that cell they and the perfect crystal were last relaxed with four k-points in place of one, which by itself changed their energies by up to 0.03 eV. The results include those changes, while the structures are the first cell's. Any other charge takes the change of the nearest one that was repeated. Counting from the valence-band top, the first cell alone gave no level in the gap. A still larger cell might move the formation energy by up to as much again, either way.", "The defect is neutral at every Fermi level, with no level in the gap.", "With the Fermi level at the valence-band top, the formation energy is 2.26 eV at a charge of +2. By these runs that charge is never stable, and in a larger cell the defect may not keep it.", "The chemical potentials rest on energies at 0 K in r²SCAN+rVV10, by our DFT code, of the elements, the host and any competing phases, each relaxed within its symmetry and searched for lower magnetic states in small cells. Those phases were picked from lists of known and predicted crystals by earlier calculations and learned potentials' estimates, so one may have been missed. Unmeasured cells that seem to be only the host with a little of the guest weren't counted.", "The formation energy depends only on the difference between the two chemical potentials, and other pairs may give the same."], "on HSE06": ["Our DFT code then relaxed the perfect cell and two of the defect's structures in HSE06, on the same lattice but without dispersion forces. The perfect cell's atoms hardly moved. The valence-band top is the perfect cell's highest level, moved by HSE06's step from its k-point to the true top, and the gap of 0.7 eV is HSE06's by our DFT code.", "At each structure's end our DFT code searched for a lower electronic state, with the net spin free. The atoms were held in that search, so it can miss a state that is lower only once they have moved. For the states that count it found none more than 0.03 eV lower.", "With r²SCAN+rVV10, VASP also relaxed the states that are stable or nearly so in a larger supercell, of 128 atoms whose images lie 17.4 Å apart, and corrected them likewise. That changed their energies by +0.16 eV at 0. In that cell they and the perfect crystal were last relaxed with four k-points in place of one, which by itself changed their energies by up to 0.03 eV. HSE06 wasn't run in that cell, and its energies at those charges are given the same changes. Any other charge takes the change of the nearest one that was repeated.", "The defect is neutral at every Fermi level, with no level found in the gap. No positive state was found to be stable in the gap. No negative state was found to be stable in the gap.", "Counting from the valence-band top, the study from r²SCAN+rVV10's energies, in the same gap, has no level in the gap.", "The defect's own relaxation in HSE06 gained 0.04 eV at +2 and 0.00 eV at 0."], "on DD-RSH-CAM": ["Our DFT code then relaxed the perfect cell and two of the defect's structures in DD-RSH-CAM, on the same lattice but without dispersion forces. The perfect cell's atoms hardly moved. The valence-band top is the perfect cell's highest level, moved by DD-RSH-CAM's step from its k-point to the true top, and the gap of 0.5 eV is DD-RSH-CAM's by our DFT code. DD-RSH-CAM's share of exact exchange falls from 100% at short range to 6% at long range, which is the inverse of the crystal's electronic permittivity, and is half way between at 0.4 Å.", "At each structure's end our DFT code searched for a lower electronic state, with the net spin free. The atoms were held in that search, so it can miss a state that is lower only once they have moved. For the states that count it found none more than 0.03 eV lower.", "With r²SCAN+rVV10, VASP also relaxed the states that are stable or nearly so in a larger supercell, of 128 atoms whose images lie 17.4 Å apart, and corrected them likewise. That changed their energies by +0.16 eV at 0. In that cell they and the perfect crystal were last relaxed with four k-points in place of one, which by itself changed their energies by up to 0.03 eV. DD-RSH-CAM wasn't run in that cell, and its energies at those charges are given the same changes. Any other charge takes the change of the nearest one that was repeated.", "The defect is neutral at every Fermi level, with no level found in the gap. No positive state was found to be stable in the gap. No negative state was found to be stable in the gap.", "Counting from the valence-band top, the study from r²SCAN+rVV10's energies, in HSE06's gap of 0.7 eV, has no level in the gap.", "The defect's own relaxation in DD-RSH-CAM gained 0.03 eV at +2 and 0.00 eV at 0."]}, "run_times": ["HSE06 single point, with a search for lower states, in our DFT code (54 atoms): 208 s on 8 vCPUs (AMD EPYC).", "HSE06 relaxation, with a search for lower states, in our DFT code, 3 runs (54 atoms): 107 to 802 s each on 8 vCPUs (AMD EPYC, Intel Xeon).", "HSE06 band edges of the host in our DFT code (2 atoms): 6 s on 16 vCPUs (AMD EPYC).", "DD-RSH-CAM single point, with a search for lower states, in our DFT code (54 atoms): 393 s on 8 vCPUs (AMD EPYC).", "DD-RSH-CAM relaxation, with a search for lower states, in our DFT code, 3 runs (54 atoms): 129 to 416 s each on 8 vCPUs (AMD EPYC, Intel Xeon).", "DD-RSH-CAM band edges of the host in our DFT code (2 atoms): 6 s on 16 vCPUs (AMD EPYC).", "HSE06 single point of a reference in our DFT code, 2 runs (1 atoms): 9 to 15 s each on 8 vCPUs (AMD EPYC).", "r²SCAN+rVV10 single point, with a search for lower states, in our DFT code, 2 runs (54 atoms): 60 to 98 s each on 8 vCPUs (AMD EPYC).", "r²SCAN+rVV10 single point of a reference in our DFT code, 2 runs (1 atoms): 4 to 5 s each on 8 vCPUs (AMD EPYC, Intel Xeon)."]}